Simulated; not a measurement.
{"molecule": "ZrHF", "what": "How fluorohydridozirconium ionises, takes up an electron and breaks into ions, in the gas", "formula": "HFZr", "about": "Each species is calculated as one molecule in vacuum, in its lowest form found. Molecules are chosen to fill series, and some have never been made.", "series": ["The ions of MHF, in the gas", "The ions of ZrFX, in the gas", "The ions of ZrHX, in the gas", "The ions of ZrHₙF, in the gas", "The ions of ZrH₂₋ₙFₙ, in the gas", "The ions of ZrHFₙ, in the gas", "Ions by the loss of H from MHF, in the gas", "Ions by the loss of X from ZrFX, in the gas", "Ions by the loss of H from ZrHX, in the gas", "Ions by the loss of H from ZrHFₙ, in the gas", "Ions by the loss of F from MHF, in the gas", "Ions by the loss of F from ZrFX, in the gas", "Ions by the loss of X from ZrHX, in the gas", "Ions by the loss of F from ZrHₙF, in the gas", "Ions by the loss of F from ZrHFₙ, in the gas"], "method": {"program": "PySCF 2.15.1, with density fitting. Our own code converges most of its orbitals, by direct minimisation, moves the atoms, and does some of its sums in a faster order.", "structures": "Relaxed in ωB97X-D3(BJ) and def2-TZVP (def2-SVP on C and H past 12 atoms), with core potentials beyond Kr, and with diffuse s and p functions for an anion. Differences of its forces gave the harmonic vibrations. Hirshfeld's charges and spins rest on spherical, spin-restricted Hartree–Fock atoms in their ground configurations, with fractional fillings.", "search": "A neutral's shapes, conformers and spins were searched with the learned potential OrbMol-v2, and then with DFT. Each ion was relaxed in its likely spins, first in def2-SVP, from the neutral's structure, from forms that the potential proposed and, with up to 8 atoms, from stretched and bent ones. It's the lowest form that any start reached, even if its bonds changed. Other isomers weren't searched for, and may lie lower.", "energies": "Differences of single points on those structures, with all electrons and scalar relativity (X2C), in x2c-TZVPPall with diffuse s, p and d functions (on H, x2c-TZVPall with a diffuse s). Each electronic state is the lowest found in ωB97X-D3(BJ), and the other methods start from it. Open shells are unrestricted, and so is a singlet where that was found to lower it. The main method is ωB97M-V, whose VV10 term is added after convergence, and B2GP-PLYP is a double hybrid. Each species has the spin that is lowest in ωB97M-V, unless all three other functionals put another lower. PBE0, and r²SCAN more so, tend to spread a hole or an extra electron too widely, which makes such ions too stable. An anion counts only if it holds its electron, in ωB97M-V and at its own structure, since the energy of one that doesn't depends on the basis.", "CCSD(T)": "On BHandHLYP's determinant of the same state, in x2c-QZVPPall with diffuse s to f functions (on H, x2c-TZVPPall with diffuse s and p). The empty orbitals are cut to the natural ones with fillings over about 10⁻⁴, and MP2 adds the rest. The valence is correlated, with the outer core of groups 1 to 12 and the filled d shell of groups 13 and 14. It isn't extrapolated to a complete basis.", "shared_terms": "Every method's value includes the same spin–orbit shift, from two-component X2C with Boettger's screening, in a split-valence basis, with 30% exact and 70% non-collinear Slater exchange, whose spin part is scaled where a transition metal's spin would otherwise change. In tests that scaling itself lowered a state by up to 0.14 eV (2% of an ionisation energy), and which states had it isn't recorded. The shift can also miss much of a degenerate level's lowering, which matters most in small radicals of heavy metals. Adiabatic values and thresholds are for 0 K, with the same unscaled zero-point energies. Vertical ones have none. An affinity is positive where the anion lies below the neutral.", "neutrals_whose_search_was_refined_in_PBE0-D3(BJ)_in_dft": ["ZrF", "ZrH"]}, "checks_against_measurements": ["On 24 measured vertical ionisation energies of transition metals' compounds (d⁰ and d¹⁰ halides and oxides, metallocenes and two carbonyls), ωB97M-V is off by a mean of 0.22 eV (2.3%), which passes the limit of 5% that was set beforehand, as do its trends. It had no case like this one, so this counts as unchecked.", "On 23 measured adiabatic ionisation energies of transition metals' compounds (small oxides, carbonyls, Cp compounds and three monofluorides), ωB97M-V is off by a mean of 0.22 eV (2.9%), which passes the limit of 5% that was set beforehand, as do its trends. It had no case like this one, so this counts as unchecked.", "On 36 measured adiabatic electron affinities of transition metals' compounds (mostly oxides and carbonyls, with only two halides), ωB97M-V is off by a mean of 0.20 eV (9.8%), which passes the limit of 12% that was set beforehand, as do its trends. It had no case like this one, so this counts as unchecked.", "On 14 measured vertical detachment energies (two thirds of them of metal halides' closed-shell anions), ωB97M-V is off by a mean of 0.13 eV (2.7%), but that is too few to judge. It gave no value for 1 more. Its mean signed error is -2.0%, and its largest is 0.22 eV. Its differences between related molecules are 17% off, and 5 of the 5 that are clearly not zero have the right sign. The other methods' mean errors are PBE0-D3(BJ) 11.1% on 14, r²SCAN-D4 15.0% on 14, B2GP-PLYP-D3(BJ) 5.4% on 14, CCSD(T) 1.2% on 14.", "On 16 measured thresholds of dissociative ionisation (of halomethanes, three hydrides and three carbonyls), ωB97M-V is off by a mean of 0.25 eV (2.1%), which passes the limit of 3% that was set beforehand, as do its trends. It had no case like this one, so this counts as unchecked.", "Vertical affinities and the other thresholds have no check of their own."], "check_of_the_search": "120 of these molecules, of up to 25 atoms, were drawn at random and calculated again from other starts, with twice the search. Of 63 main-group ones, 59 kept their ionisation energies and adiabatic affinity within 0.05 eV (about 0.5% of an ionisation energy), and in 1 a value changed by over 0.2 eV or only one search found the ion. Of 57 with a transition metal, 54 kept their ionisation energies and adiabatic affinity within 0.05 eV (about 0.5% of an ionisation energy), and in none a value changed by over 0.2 eV or only one search found the ion.", "check_in_a_second_code": "Psi4 1.11 repeated ωB97M-V's single points for 56 small molecules drawn at random, from its own first guess and with no search for the electronic state. Of 99 adiabatic ionisation energies and affinities, 88 agree within 0.02 eV (about 0.2% of an ionisation energy, or 1% of an affinity), and 9 differ by over 0.1 eV. In 8 of those Psi4's total energies are the higher, as they would be if it stopped in a higher state. The median difference is 0.3 meV. ", "doubts": ["Some of these results are doubtful; see the notes after them."], "ionisation": {"vertical_ionisation_energy": {"eV": {"ωB97M-V": 7.04, "PBE0-D3(BJ)": 7.2, "r²SCAN-D4": 7.26, "B2GP-PLYP-D3(BJ)": 7.12, "CCSD(T)": 7.14}, "agreement": "They agree on its sign, and span 0.22 eV (3% of ωB97M-V's).", "of_which_eV": {"spin–orbit": 0.0}}, "adiabatic_ionisation_energy": {"eV": {"ωB97M-V": 6.94, "PBE0-D3(BJ)": 7.08, "r²SCAN-D4": 7.13, "B2GP-PLYP-D3(BJ)": 7.02, "CCSD(T)": 7.04}, "agreement": "They agree on its sign, and span 0.19 eV (3% of ωB97M-V's).", "of_which_eV": {"zero-point": 0.02, "spin–orbit": 0.0}}, "the_ion's_relaxation_from_the_neutral's_structure_in_ωB97M-V_eV": -0.12, "the_orbital_that_is_emptied_in_ωB97M-V": {"percent_on": {"Zr 5s": 54, "Zr 4d": 38, "beyond the free atoms' filled and partly filled shells": 7}, "rms_radius_Å": 1.8, "without_that_electron_it_is_a": "doublet"}}, "attachment": {"vertical_electron_affinity": {"eV": {"ωB97M-V": 0.78, "PBE0-D3(BJ)": 0.72, "r²SCAN-D4": 0.71, "B2GP-PLYP-D3(BJ)": 0.69, "CCSD(T)": 0.94}, "agreement": "They agree on its sign, and span 0.25 eV (32% of ωB97M-V's).", "of_which_eV": {"spin–orbit": 0.01}}, "adiabatic_electron_affinity": {"eV": {"ωB97M-V": 0.84, "PBE0-D3(BJ)": 0.75, "r²SCAN-D4": 0.75, "B2GP-PLYP-D3(BJ)": 0.74, "CCSD(T)": 0.99}, "agreement": "They agree on its sign, and span 0.25 eV (30% of ωB97M-V's).", "of_which_eV": {"zero-point": 0.02, "spin–orbit": 0.01}}, "anion's_vertical_detachment_energy": {"eV": {"ωB97M-V": 0.86, "PBE0-D3(BJ)": 0.79, "r²SCAN-D4": 0.78, "B2GP-PLYP-D3(BJ)": 0.76, "CCSD(T)": 1.0}, "agreement": "They agree on its sign, and span 0.24 eV (28% of ωB97M-V's).", "of_which_eV": {"spin–orbit": 0.01}}, "the_ion's_relaxation_from_the_neutral's_structure_in_ωB97M-V_eV": -0.02, "the_extra_electron's_orbital_in_the_relaxed_anion_in_ωB97M-V": {"percent_on": {"Zr 5s": 61, "Zr 4d": 23, "beyond the free atoms' filled and partly filled shells": 13}, "rms_radius_Å": 2.5, "without_that_electron_it_is_a": "triplet"}}, "breaking": {"a_threshold_is": "The least energy that an electron has to bring, for two parts at rest in their lowest forms. An ion can appear later than that, since no barrier or rate of breaking is calculated, and attachment happens only at the molecule's resonances, which aren't calculated either. A negative threshold means that the step gives out energy. To break a bond into neutrals or an ion pair, an electron usually has to excite the molecule first, which can take several eV more than the energy given. Only the breaks that are listed were calculated, and another, such as one within a ligand or the loss of H2 or HX, may need less.", "breaks": [{"parts": [{"species": "ZrF", "name": "zirconium monofluoride", "spins": {"ZrF": "doublet", "ZrF⁺": "triplet", "ZrF⁻": "triplet"}, "in_ωB97M-V_eV": {"adiabatic ionisation energy": 6.77, "adiabatic electron affinity": 0.78}}, {"species": "H", "name": "hydrogen atom", "spins": {"H": "doublet", "H⁺": "singlet", "H⁻": "singlet"}, "in_ωB97M-V_eV": {"adiabatic ionisation energy": 13.45, "adiabatic electron affinity": 0.76}}], "thresholds": [{"bond dissociation energy at 0 K": "ZrHF → ZrF + H", "eV": {"ωB97M-V": 2.94, "PBE0-D3(BJ)": 3.13, "r²SCAN-D4": 3.08, "B2GP-PLYP-D3(BJ)": 2.9, "CCSD(T)": 2.79}, "agreement": "They agree on its sign, and span 0.34 eV (12% of ωB97M-V's).", "of_which_eV": {"zero-point": -0.12, "spin–orbit": -0.03}}, {"dissociative ionisation": "e⁻ + ZrHF → ZrF⁺ + H + 2 e⁻", "eV": {"ωB97M-V": 9.71, "PBE0-D3(BJ)": 9.68, "r²SCAN-D4": 9.73, "B2GP-PLYP-D3(BJ)": 9.6, "CCSD(T)": 9.69}, "agreement": "They agree on its sign, and span 0.13 eV (1% of ωB97M-V's).", "of_which_eV": {"zero-point": -0.12, "spin–orbit": 0.0}, "dissociation_energy_of_ZrHF⁺_into_these_in_ωB97M-V_eV": 2.77}, {"dissociative ionisation": "e⁻ + ZrHF → ZrF + H⁺ + 2 e⁻", "eV": {"ωB97M-V": 16.39, "PBE0-D3(BJ)": 16.77, "r²SCAN-D4": 16.69, "B2GP-PLYP-D3(BJ)": 16.48, "CCSD(T)": 16.39}, "agreement": "They agree on its sign, and span 0.38 eV (2% of ωB97M-V's).", "of_which_eV": {"zero-point": -0.12, "spin–orbit": -0.03}, "dissociation_energy_of_ZrHF⁺_into_these_in_ωB97M-V_eV": 9.46}, {"dissociative attachment": "e⁻ + ZrHF → ZrF⁻ + H", "eV": {"ωB97M-V": 2.16, "PBE0-D3(BJ)": 2.14, "r²SCAN-D4": 2.23, "B2GP-PLYP-D3(BJ)": 2.19, "CCSD(T)": 2.01}, "agreement": "They agree on its sign, and span 0.22 eV (10% of ωB97M-V's).", "of_which_eV": {"zero-point": -0.13, "spin–orbit": 0.0}, "dissociation_energy_of_ZrHF⁻_into_these_in_ωB97M-V_eV": 3.0}, {"dissociative attachment": "e⁻ + ZrHF → ZrF + H⁻", "eV": {"ωB97M-V": 2.18, "PBE0-D3(BJ)": 2.55, "r²SCAN-D4": 2.4, "B2GP-PLYP-D3(BJ)": 2.39, "CCSD(T)": 2.07}, "agreement": "They agree on its sign, and span 0.48 eV (22% of ωB97M-V's).", "of_which_eV": {"zero-point": -0.12, "spin–orbit": -0.03}, "dissociation_energy_of_ZrHF⁻_into_these_in_ωB97M-V_eV": 3.02}, {"ion pair": "e⁻ + ZrHF → ZrF⁺ + H⁻ + e⁻", "eV": {"ωB97M-V": 8.95, "PBE0-D3(BJ)": 9.1, "r²SCAN-D4": 9.05, "B2GP-PLYP-D3(BJ)": 9.09, "CCSD(T)": 8.97}, "agreement": "They agree on its sign, and span 0.15 eV (2% of ωB97M-V's).", "of_which_eV": {"zero-point": -0.12, "spin–orbit": 0.0}}]}, {"parts": [{"species": "ZrH", "name": "zirconium monohydride", "spins": {"ZrH": "quartet", "ZrH⁺": "triplet", "ZrH⁻": "triplet"}, "in_ωB97M-V_eV": {"adiabatic ionisation energy": 6.42, "adiabatic electron affinity": 0.76}}, {"species": "F", "name": "fluorine atom", "spins": {"F": "doublet", "F⁺": "triplet", "F⁻": "singlet"}, "in_ωB97M-V_eV": {"adiabatic ionisation energy": 17.43, "adiabatic electron affinity": 3.34}}], "thresholds": [{"bond dissociation energy at 0 K": "ZrHF → ZrH + F", "eV": {"ωB97M-V": 6.8, "PBE0-D3(BJ)": 6.6, "r²SCAN-D4": 6.69, "B2GP-PLYP-D3(BJ)": 6.82, "CCSD(T)": 6.87}, "agreement": "They agree on its sign, and span 0.27 eV (4% of ωB97M-V's).", "of_which_eV": {"zero-point": -0.07, "spin–orbit": 0.0}}, {"dissociative ionisation": "e⁻ + ZrHF → ZrH⁺ + F + 2 e⁻", "eV": {"ωB97M-V": 13.22, "PBE0-D3(BJ)": 13.25, "r²SCAN-D4": 13.49, "B2GP-PLYP-D3(BJ)": 13.33, "CCSD(T)": 13.43}, "agreement": "They agree on its sign, and span 0.27 eV (2% of ωB97M-V's).", "of_which_eV": {"zero-point": -0.06, "spin–orbit": -0.01}, "dissociation_energy_of_ZrHF⁺_into_these_in_ωB97M-V_eV": 6.28}, {"dissociative ionisation": "e⁻ + ZrHF → ZrH + F⁺ + 2 e⁻", "eV": {"ωB97M-V": 24.23, "PBE0-D3(BJ)": 24.03, "r²SCAN-D4": 24.21, "B2GP-PLYP-D3(BJ)": 24.19, "CCSD(T)": 24.2}, "agreement": "They agree on its sign, and span 0.20 eV (1% of ωB97M-V's).", "of_which_eV": {"zero-point": -0.07, "spin–orbit": 0.0}, "dissociation_energy_of_ZrHF⁺_into_these_in_ωB97M-V_eV": 17.29}, {"dissociative attachment": "e⁻ + ZrHF → ZrH⁻ + F", "eV": {"ωB97M-V": 6.04, "PBE0-D3(BJ)": 5.98, "r²SCAN-D4": 6.08, "B2GP-PLYP-D3(BJ)": 6.13, "CCSD(T)": 5.93}, "agreement": "They agree on its sign, and span 0.20 eV (3% of ωB97M-V's).", "of_which_eV": {"zero-point": -0.09, "spin–orbit": -0.02}, "dissociation_energy_of_ZrHF⁻_into_these_in_ωB97M-V_eV": 6.88}, {"dissociative attachment": "e⁻ + ZrHF → ZrH + F⁻", "eV": {"ωB97M-V": 3.46, "PBE0-D3(BJ)": 3.38, "r²SCAN-D4": 3.4, "B2GP-PLYP-D3(BJ)": 3.46, "CCSD(T)": 3.53}, "agreement": "They agree on its sign, and span 0.15 eV (4% of ωB97M-V's).", "of_which_eV": {"zero-point": -0.07, "spin–orbit": 0.0}, "dissociation_energy_of_ZrHF⁻_into_these_in_ωB97M-V_eV": 4.3}, {"ion pair": "e⁻ + ZrHF → ZrH⁺ + F⁻ + e⁻", "eV": {"ωB97M-V": 9.88, "PBE0-D3(BJ)": 10.03, "r²SCAN-D4": 10.2, "B2GP-PLYP-D3(BJ)": 9.97, "CCSD(T)": 10.09}, "agreement": "They agree on its sign, and span 0.32 eV (3% of ωB97M-V's).", "of_which_eV": {"zero-point": -0.06, "spin–orbit": -0.01}}]}], "notes": ["In ωB97M-V the lowest dissociative ionisation here is e⁻ + ZrHF → ZrF⁺ + H + 2 e⁻, at 9.71 eV. It's the lowest in the other methods too.", "In ωB97M-V the lowest dissociative attachment here is e⁻ + ZrHF → ZrF⁻ + H, at 2.16 eV. It's the lowest in the other methods too."]}, "structures": [{"species": "ZrHF", "spin": "triplet", "⟨S²⟩_in_ωB97M-V": 2.0, "spins_relaxed": ["singlet", "triplet"], "electronic_energies_of_other_low_spins_over_this_one_eV": {"singlet": {"ωB97M-V": 0.13, "PBE0-D3(BJ)": 0.18, "r²SCAN-D4": 0.15, "B2GP-PLYP-D3(BJ)": 0.14, "note": "This is a mixture of spins (⟨S²⟩ is 0.86 in ωB97M-V), so the pure singlet's gap may differ much. It's probably about twice as large."}}, "starts_relaxed": {"by the learned potential": 18, "by DFT": 10}, "in_ωB97X-D3(BJ)": {"parts": [{"part": "Zr", "count": 1, "Hirshfeld_charge_e": 0.49, "Hirshfeld_spin": 1.96}, {"part": "H", "count": 1, "distances_Å": {"Zr–H": 1.874}, "Hirshfeld_charge_e": -0.21, "Hirshfeld_spin": 0.02}, {"part": "F", "count": 1, "distances_Å": {"Zr–F": 1.904}, "Hirshfeld_charge_e": -0.28, "Hirshfeld_spin": 0.02}], "angles_degrees": {"F–Zr–H": [121]}, "zero_point_energy_eV": 0.165, "harmonic_wavenumbers_cm⁻¹": "383 650 1635", "atoms_Å": "Zr 0.000 0.000 0.000; H -0.375 -1.833 0.118; F 1.520 0.750 0.869"}}, {"species": "ZrHF⁺", "spin": "doublet", "⟨S²⟩_in_ωB97M-V": 0.75, "spins_relaxed": ["doublet", "quartet"], "starts_relaxed": {"by the learned potential": 40, "by DFT": 10}, "in_ωB97X-D3(BJ)": {"parts": [{"part": "Zr", "count": 1, "Hirshfeld_charge_e": 1.31, "Hirshfeld_spin": 0.99}, {"part": "H", "count": 1, "distances_Å": {"Zr–H": 1.802}, "Hirshfeld_charge_e": -0.13, "Hirshfeld_spin": 0.01}, {"part": "F", "count": 1, "distances_Å": {"Zr–F": 1.835}, "Hirshfeld_charge_e": -0.18, "Hirshfeld_spin": 0.0}], "angles_degrees": {"F–Zr–H": [111]}, "zero_point_energy_eV": 0.187, "harmonic_wavenumbers_cm⁻¹": "435 757 1820", "atoms_Å": "Zr 0.000 0.000 0.000; H -0.799 0.490 1.540; F 1.793 0.388 0.028"}}, {"species": "ZrHF⁻", "spin": "doublet", "⟨S²⟩_in_ωB97M-V": 0.77, "spins_relaxed": ["doublet", "quartet"], "electronic_energies_of_other_low_spins_over_this_one_eV": {"quartet": {"ωB97M-V": 0.3, "PBE0-D3(BJ)": 0.12, "r²SCAN-D4": 0.1, "B2GP-PLYP-D3(BJ)": 0.28}}, "starts_relaxed": {"by the learned potential": 40, "by DFT": 16}, "in_ωB97X-D3(BJ)": {"parts": [{"part": "Zr", "count": 1, "Hirshfeld_charge_e": -0.38, "Hirshfeld_spin": 0.99}, {"part": "H", "count": 1, "distances_Å": {"Zr–H": 1.928}, "Hirshfeld_charge_e": -0.27, "Hirshfeld_spin": 0.01}, {"part": "F", "count": 1, "distances_Å": {"Zr–F": 1.95}, "Hirshfeld_charge_e": -0.35, "Hirshfeld_spin": 0.01}], "angles_degrees": {"F–Zr–H": [127]}, "zero_point_energy_eV": 0.141, "harmonic_wavenumbers_cm⁻¹": "277 577 1423", "atoms_Å": "Zr 0.000 0.000 0.000; H -0.489 -1.865 -0.032; F 1.551 0.802 0.867"}}], "notes_on_the_results": {"doubts": ["In the reference determinant of CCSD(T), ZrHF⁻ is a mixture of spins (⟨S²⟩ is 0.93, against 0.75 for a pure doublet), which makes CCSD(T) and B2GP-PLYP-D3(BJ) less sure.", "The methods disagree on the spin of ZrF: the quartet is lower in PBE0-D3(BJ) and r²SCAN-D4, by up to 0.18 eV. The relaxed ZrF is taken as the doublet in every method.", "In the reference determinant of B2GP-PLYP-D3(BJ), ZrF is a mixture of spins (⟨S²⟩ is 0.92, against 0.75 for a pure doublet), which makes B2GP-PLYP-D3(BJ) less sure.", "In the reference determinant of B2GP-PLYP-D3(BJ), ZrF⁻ is a mixture of spins (⟨S²⟩ is 2.21, against 2.00 for a pure triplet), which makes B2GP-PLYP-D3(BJ) less sure.", "The doublet of ZrH lies too close to its quartet to be sure of its spin.", "In the reference determinant of B2GP-PLYP-D3(BJ), ZrH⁻ is a mixture of spins (⟨S²⟩ is 2.27, against 2.00 for a pure triplet), which makes B2GP-PLYP-D3(BJ) less sure.", "In the reference determinant of CCSD(T), ZrHF⁻ at the neutral's structure is a mixture of spins (⟨S²⟩ is 0.94, against 0.75 for a pure doublet), which makes CCSD(T) and B2GP-PLYP-D3(BJ) less sure."]}, "run_times": ["search over shapes, conformers and spins, with the learned potential OrbMol-v2 (3 atoms): 14 s on 4 vCPUs (AMD EPYC).", "ωB97X-D3(BJ) relaxations of a neutral species, with its vibrations, and its single points in four functionals and with spin–orbit coupling, and its ions at that structure, its Hartree–Fock orbitals and its dipole in small fields, in PySCF, 5 runs (1 to 3 atoms): 6 to 328 s each on 4 vCPUs (AMD EPYC, Intel Xeon).", "CCSD(T) in a quadruple-zeta basis, in PySCF, 15 runs (1 to 3 atoms): 4 to 180 s each on 4 vCPUs (AMD EPYC, Intel Xeon).", "search over the ions' shapes, conformers and spins, with the learned potential OrbMol-v2 (3 atoms): 14 s on 4 vCPUs (Intel Xeon).", "ωB97X-D3(BJ) relaxations of a cation, with its vibrations, and its single points in four functionals and with spin–orbit coupling, in PySCF, 5 runs (1 to 3 atoms): 4 to 106 s each on 4 vCPUs (AMD EPYC, Intel Xeon).", "ωB97X-D3(BJ) relaxations of an anion, with its vibrations, and its single points in four functionals and with spin–orbit coupling, in PySCF, 5 runs (1 to 3 atoms): 4 to 374 s each on 4 vCPUs (AMD EPYC, Intel Xeon)."]}